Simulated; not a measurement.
{"step": "Cu(cyclo[CCHCHCHCH])(P(CH3)3)* → Cu(P(CH3)3)* + cyclo[CCHCHCHCH]*", "face": "θ-CuAl₂(101)", "about": "Part of a network of reactions for the thermal atomic layer deposition of CuAl2 on itself. The slab was cut from the crystal at rev-vdW-DF2's lattice (a = 6.044, c = 4.870 Å), and is 6.3 Å thick, with its lowest 42% of atoms held and Al and Cu outermost. In rev-vdW-DF2 its surface energy is 20% above that of the lowest face that was tried, (001), at chemical potentials midway between those of the film's equilibria with its two neighbouring solids. In rev-vdW-DF2's tests of this slab with Cl, CO and an adatom, a finer k-mesh than the energies' moved an energy of adsorption by up to 0.03 eV (2.5%), a wider cell (where the site was the same) by 0.01 eV (1.1%), and more held layers by 0.11 eV (10.4%), where the percentages are of those energies' mean size. By rev-vdW-DF2's static energies this ending would take up more Al even at the film's Al-poor limit, so a lone fragment here binds to a face that would probably be partly covered. The film is taken to be this form of the crystal, though it may grow in another, or be amorphous.", "method": "Plane-wave PAW DFT in our DFT code. rev-vdW-DF2 made the structures and vibrations, from starts that learned potentials proposed, and r²SCAN+rVV10, optB88-vdW and RPBE are single points on those structures. optB88-vdW is close kin to rev-vdW-DF2, so their agreement shows little, and RPBE has no dispersion, so it binds large fragments too weakly. A star marks what is adsorbed. Each fragment is alone in its cell on a clean face, where a film that grows is crowded and rough. Energies are electronic, with no zero-point energy unless they say so. The slab is Al64Cu32, with its lowest 40 atoms held, in a cell of 1.88 nm² by 25 Å, with a dipole correction. Its k-mesh is 2×2 shifted for structures and 2×2 shifted for energies, which are extrapolated from a Gaussian smearing of 0.2 eV. Each energy had a search for lower electronic states. rev-vdW-DF2's also tested for a magnet, and the other methods have spin only where it found one. Wavenumbers are with the slab held still, so by the reduced mass the stretch of a bond to one of its atoms is too low, by up to about half where that atom is much the lighter. Reactants and products are each at their lowest found, and apart, from runs that aren't among those timed here. Atoms count as bonded within 1.22 times the sum of their covalent radii plus 0.1 Å, and hollows of different stacking aren't told apart.", "search": "The learned potential PET-MAD began 32 scans, and refined the lowest, which it also tried at 24 other places. Another learned potential climbed from 32 copies of the lowest tops. DFT tried 2 of the lowest paths, and a lower one may exist. Moves between sites and conformers are taken to be faster than the step. One calculator jumped between all these structures, which is the likely cause of any warning on its trajectory's energy.", "known_errors": ["Against 15 barriers of small molecules on Ru, Rh, Ir and NiAl, derived from measurements (three are those of functionals that match molecular beams, one of them RPBE), the mean absolute error was 0.41 eV (46% of the mean size) in rev-vdW-DF2, 0.50 (55%) in r²SCAN+rVV10, 0.35 (39%) in optB88-vdW and 0.16 (18%) in RPBE. On average rev-vdW-DF2 put the 7 from the gas 0.56 eV (77%) too low, the 5 splittings on the surface 0.29 eV (31%) too low and the 3 recombinations 0.28 eV (22%) too high. In rev-vdW-DF2, 29 differences between them of over 0.2 eV (0.87 on average) were 58% off, and 86% had the right sign. So rev-vdW-DF2 missed our pass mark (0.2 eV and 25%, with differences under 50% off and 85% right in sign). RPBE met it. Trends between faces are barely tested. No measured case had a halogen, a precursor or a large ligand, or was on Mo or a silicide.", "In all 26 whole reactions that were checked against tabulated enthalpies (of metal halides, carbonyls and RuO₄), all four methods put the way from the gaseous precursor to the film too far uphill, by a mean 1.6 to 1.9 eV a molecule (47% to 57% of the mean size). Their spread doesn't show this error, and how it's shared among the steps is unknown.", "A random 162 steps were searched again on PET-MAD alone, about three times as hard and from another seed. In rev-vdW-DF2 its top was over 0.1 eV lower (about 14% of a typical barrier) in 24, and that much higher in 11. Only 10 of the lower ones were converged saddles that lead to the products, and those were at most 0.5 eV lower.", "As a test of the program alone, VASP made r²SCAN+rVV10 single points on the same structures for 1099 steps of smaller fragments without spin. Its barriers differed from our DFT code's by a mean 0.004 eV (0.6% of their mean size), and by at most 0.03."], "outcome": "The top is a saddle that was converged on DFT's forces, with a negative curvature along its mode. DFT relaxations from its two sides gave the structures before and after it. Those could stop at 0.05 eV/Å, so either may be a shelf and no true minimum.", "top_above_the_reactants_eV": {"rev-vdW-DF2": 0.16, "r²SCAN+rVV10": 0.18, "optB88-vdW": 0.11, "RPBE": 0.23, "range": "0.12 eV, 71% of their mean size (0.07 eV without RPBE)"}, "reaction_energy_eV": {"rev-vdW-DF2": -0.52, "r²SCAN+rVV10": -0.59, "optB88-vdW": -0.5, "RPBE": -0.37, "range": "0.22 eV, 44% of their mean size (0.09 eV without RPBE)", "signs": "agree"}, "rates": {"about": "By transition-state theory, at kT/h over the highest in free energy of the top and the two sides, with no tunnelling, diffusion or count of equivalent paths. Where two fragments meet, a constant is per site, and is to be multiplied by both coverages. The adsorbate's atoms vibrate harmonically on a rigid slab, with imaginary modes and those under 50 cm⁻¹ raised to that, which understates the entropy of what is loosely bound.", "°C": [200, 300, 400], "forward": {"rev-vdW-DF2_zero_point_change_to_the_top_eV": -0.01, "rev-vdW-DF2_prefactor_over_the_top_at_300_°C_per_s": "9.9e+11", "log10_rate_constant_per_s": {"rev-vdW-DF2": [10.4, 10.7, 10.9], "r²SCAN+rVV10": [10.1, 10.4, 10.7], "optB88-vdW": [10.9, 11.1, 11.2], "RPBE": [9.6, 10.0, 10.3], "range": [1.3, 1.1, 0.9], "range_without_RPBE": [0.8, 0.7, 0.5]}}, "backward": {"rev-vdW-DF2_zero_point_change_to_the_top_eV": -0.01, "rev-vdW-DF2_prefactor_over_the_top_at_300_°C_per_s": "4.8e+12", "log10_rate_constant_per_s": {"rev-vdW-DF2": [5.5, 6.8, 7.7], "r²SCAN+rVV10": [4.5, 5.9, 7.0], "optB88-vdW": [6.2, 7.4, 8.2], "RPBE": [6.4, 7.5, 8.3], "range": [1.9, 1.6, 1.3], "range_without_RPBE": [1.7, 1.5, 1.2]}}}, "in_rev-vdW-DF2": {"apart": {"Cu(cyclo[CCHCHCHCH])(P(CH3)3)*": "Cu to 2 Al and 1 Cu; C to 1 Al and 1 Cu; C to 1 Al", "Cu(P(CH3)3)*": "Cu to 5 Al and 1 Cu", "cyclo[CCHCHCHCH]*": "C to 1 Al and 1 Cu; C to 1 Al"}, "along_the_path": {"before": {"eV_against_the_top_on_the_structures_mesh": -0.13, "parting_Cu1–C15_Å": 2.15, "bonded": "Cu to 2 Al and 1 Cu; C to 1 Al and 1 Cu"}, "top": {"eV_against_the_top_on_the_structures_mesh": 0.0, "parting_Cu1–C15_Å": 2.96, "bonded": "Cu to 3 Al and 1 Cu; C to 1 Al and 1 Cu"}, "after": {"eV_against_the_top_on_the_structures_mesh": -0.49, "parting_Cu1–C15_Å": 4.46, "bonded": "Cu to 5 Al and 1 Cu; C to 1 Al and 1 Cu"}}, "at_the_top": {"bonds_to_the_slab_Å": {"Cu1–Al(s)": [2.44, 2.54, 2.88], "Cu1–Cu(s)": [2.6], "C15–Al(s)": [1.98], "C15–Cu(s)": [2.06]}, "own_bonds_Å": {"Cu1–P6": 2.24, "C2–P6": 1.83, "P6–C7": 1.83, "P6–C11": 1.83, "C15–C16": 1.44, "C16–C18": 1.39, "C18–C20": 1.42, "C15–C22": 1.47, "C20–C22": 1.4}, "bader_charge_e": -1.18, "bader_charges_e": {"Cu1": -0.29, "C2": -0.55, "P6": 1.57, "C7": -0.55, "C11": -0.53, "C15": -0.81, "C16": -0.07, "C18": -0.06, "C20": -0.07, "C22": -0.14}, "work_function_eV": {"clean": 4.58, "with_it": 4.07}, "d_band_centre_of_the_bonded_atoms_when_clean_eV": -3.3, "largest_move_of_a_slab_atom_Å": 0.27, "wavenumbers_cm-1": "43i 25 39 49 69 93 103 108 127 150 157 171 185 197 208 217 228 248 251 288 332 590 626 649 699 715 718 721 775 815 818 825 829 833 869 934 936 941 990 1034 1044 1110 1145 1264 1267 1268 1287 1317 1391 1400 1401 1403 1410 1413 1424 1437 2928 2936 2947 3012 3018 3019 3023 3031 3054 3064 3088 3101 3114", "structure_Å": "Cu1 0.00 0.00 1.06; C2 -1.22 -1.17 3.99; H3 -1.66 -0.16 4.08; H4 -1.02 -1.59 4.99; H5 -1.94 -1.82 3.46; P6 0.32 -1.07 3.01; C7 0.90 -2.80 3.00; H8 1.89 -2.86 2.51; H9 0.20 -3.43 2.44; H10 0.98 -3.17 4.03; C11 1.52 -0.25 4.12; H12 2.51 -0.27 3.65; H13 1.23 0.79 4.27; H14 1.57 -0.77 5.09; C15 -1.94 2.21 1.42; C16 -2.96 2.13 2.44; H17 -4.03 1.98 2.25; C18 -2.37 2.27 3.69; H19 -2.89 2.27 4.65; C20 -0.97 2.43 3.52; H21 -0.25 2.63 4.32; C22 -0.68 2.38 2.15; H23 0.28 2.64 1.70; Al(s) 0.45 1.32 -0.95; Cu(s) -2.06 0.95 -0.20; Al(s) 2.71 0.20 0.11; Al(s) -1.75 -1.50 0.00; Al(s) -2.20 3.56 0.00"}}, "notes": ["Whatever has over nine atoms other than H is in a wider cell than the rest. Each energy is taken against its own cell's clean slab."], "run_times": ["a search for a fragment's poses with the learned potential PET-MAD (119 atoms): 1,859 s on 16 vCPUs (Intel Xeon).", "a search for a step's saddles with the learned potential PET-MAD (119 atoms): 2,058 s on 16 vCPUs (Intel Xeon).", "rev-vdW-DF2 search for a saddle and its ends in our DFT code, with the learned potential PET-MAD choosing the steps (119 atoms): 842 s on 16 vCPUs (AMD EPYC).", "rev-vdW-DF2 relaxation of a slab in our DFT code (96 atoms): 142 s on 16 vCPUs (Intel Xeon).", "rev-vdW-DF2 single point on a slab in our DFT code, with a search for lower electronic states, 3 runs (96 to 119 atoms): 40 to 200 s each on 16 vCPUs (AMD EPYC, Intel Xeon).", "r²SCAN+rVV10 single point on a slab in our DFT code, with a search for lower electronic states, 2 runs (96 to 119 atoms): 136 to 235 s each on 16 vCPUs (Intel Xeon).", "optB88-vdW single point on a slab in our DFT code, with a search for lower electronic states, 2 runs (96 to 119 atoms): 31 to 77 s each on 16 vCPUs (AMD EPYC).", "RPBE single point on a slab in our DFT code, with a search for lower electronic states, 2 runs (96 to 119 atoms): 27 to 108 s each on 16 vCPUs (AMD EPYC, Intel Xeon).", "searches for saddles and their ends with a learned potential, and not DFT (119 atoms): 37 s on one shared H100.", "rev-vdW-DF2 force constants of an adsorbate by finite differences in our DFT code, 4 runs (119 atoms): 706 to 1,019 s each on 16 vCPUs (AMD EPYC, Intel Xeon)."]}